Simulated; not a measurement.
{"formula": "C4H4BrN2O3Rb", "space_group": "P2_1/c", "property": "orbital make-up of the electronic states", "method": {"name": "r²SCAN+rVV10, with Löwdin's projections of the states", "program": "our DFT code", "known_error": "In our tests on 61 crystals, our DFT code and VASP agreed within 0.05 eV on a centre and 1 point on a share nine times in ten, but another choice of orbitals often changes a share by 10 to 60% of itself, and typically moves a centre by 0.1 eV, or by 0.3 for an early metal's d and 0.7 for a metal's p."}, "notes": ["Our DFT code projects the states on free atoms' orbitals, made orthogonal by Löwdin's method, and our own script averages over energy, so counts and shares are approximate.", "A shell's centre is the mean energy of the middle 80% of its filled states, over all its element's atoms, and its marks are the means around their 10% and 90% points. Its count includes its share of the bonds, so a formally empty shell has one too.", "Energies are from the valence-band top, and states are counted down to −12 eV, or −17 for Rb 4p. A shell may have gaps between its marks, so its centre is a mean and needn't be a level. Weight in a distant band can pull a mark far out, and the centre too.", "The shares of the highest filled and the lowest empty state are means over any states that are degenerate with them. Those within 0.3 eV can differ, since a flatter band nearby can outweigh that state.", "The rest of the states lies in shells that aren't named, such as most elements' outer s, or in no orbital, as between the atoms. Most metals' empty p shells aren't projected on, so their neighbours' counts and shares take in part of that weight.", "These states are calculated without spin–orbit coupling, which would split Br 4p and Rb 4p.", "The remaining notes are on the crystal's structure and ground state.", "The gap in r²SCAN+rVV10 is typically 20 to 30% too narrow, by our tests."], "caution": "Some of these results are doubtful; see the notes after them.", "values": {"filled_shells": {"Rb 4p": {"electrons_per_atom": 6.0, "centre_eV": -8.82, "lower_mark_eV": -9.0, "upper_mark_eV": -8.4}, "C 2p": {"electrons_per_atom": 2.1, "centre_eV": -6.45, "lower_mark_eV": -10.4, "upper_mark_eV": -3.6}, "O 2p": {"electrons_per_atom": 4.7, "centre_eV": -3.59, "lower_mark_eV": -7.0, "upper_mark_eV": -1.1}, "N 2p": {"electrons_per_atom": 3.9, "centre_eV": -6.49, "lower_mark_eV": -11.6, "upper_mark_eV": -1.7}, "H 1s": {"electrons_per_atom": 0.6, "centre_eV": -6.64, "lower_mark_eV": -10.0, "upper_mark_eV": -3.6}, "Br 4p": {"electrons_per_atom": 5.7, "centre_eV": -0.36, "lower_mark_eV": -0.7, "upper_mark_eV": -0.1}}, "shares_within_0.3_eV_of_the_valence_band_top_percent": {"Br 4p": 94, "O 2p": 2, "N 2p": 1, "C 2p": 1, "the rest": 2}, "shares_within_0.3_eV_of_the_conduction_band_bottom_percent": {"C 2p": 56, "O 2p": 31, "H 1s": 8, "Br 4p": 1, "N 2p": 1, "the rest": 4}, "shares_of_the_highest_filled_state_percent": {"Br 4p": 94, "O 2p": 2, "N 2p": 1, "C 2p": 1, "the rest": 2}, "shares_of_the_lowest_empty_state_percent": {"C 2p": 55, "O 2p": 30, "H 1s": 9, "N 2p": 1, "Br 4p": 1, "the rest": 5}}, "structure": {"cell": {"a": 8.805, "b": 8.785, "c": 13.134, "beta": 130.74}, "sites": [["Rb", "4e", 0.1536, 0.1094, 0.3722], ["C", "4e", 0.2254, 0.6398, 0.6629], ["C", "4e", 0.3313, 0.5108, 0.5541], ["C", "4e", 0.34, 0.7231, 0.1792], ["C", "4e", 0.3979, 0.7174, 0.0946], ["O", "4e", 0.1326, 0.634, 0.7023], ["O", "4e", 0.3535, 0.1094, 0.0171], ["O", "4e", 0.4578, 0.6022, 0.0789], ["N", "4e", 0.2416, 0.5138, 0.6084], ["N", "4e", 0.3923, 0.6466, 0.5407], ["H", "4e", 0.1892, 0.0897, 0.1125], ["H", "4e", 0.2645, 0.6179, 0.1681], ["H", "4e", 0.4826, 0.7282, 0.2837], ["H", "4e", 0.4675, 0.6395, 0.5054], ["Br", "4e", 0.1207, 0.1736, 0.6366]], "relaxed_in": "r²SCAN+rVV10", "starting_structure": "a measured one from the Crystallography Open Database"}, "ground_state": {"method": "r²SCAN+rVV10", "program": "our DFT code", "energy_above_hull_meV_per_atom": 83, "magnetic_order": "none"}, "notes_on_the_results": {"notes": ["What a shell has below the lowest energy that is counted, as in the 2s bands of N, O and F, is left out, so its count can be short. That limit may run through a band here, so the marks and centres of C 2p, N 2p and H 1s may depend on it.", "The highest energy at which Rb 4p holds most of the states is −8.71 eV, with no empty range between that and the next filled states."]}, "run_times": {"this_property": ["Our DFT code, r²SCAN+rVV10 single point with density of states (60 atoms, 3×3×3 k-mesh, 294-point k-mesh for the density of states): 2.1 min on 16 vCPUs (AMD EPYC)."]}}